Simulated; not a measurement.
{"formula": "K3Cr2Br9", "space_group": "P6_3/m", "property": "relaxed structure and formation energy", "method": {"name": "r²SCAN+U+rVV10 (U = 1 eV on Cr)", "program": "dft", "known_error": "On oxides and halides with a U in our tests, it missed measured formation enthalpies by 0.03 eV per atom and volumes by 2% on average. Its competing phases and elements may have used any of our builds. Put on one zero, their energies agreed within 0.13 meV per atom in nine of ten, but about one magnetic run in fifty ended in another state."}, "notes": ["A learned potential took the relaxation's first steps, and DFT finished it. No distortion of lower symmetry was looked for, except any that an order of spins or orbitals brings, so the crystal may be unstable against one.", "The hull is built from a list of measured and predicted phases of these elements, in the same method. Most of those were relaxed by a learned potential and then loosely by DFT, which in a few left the potential's cell as it was.", "The energies of the metals with a U, and of O₂, F₂ and Cl₂, each have a shift that is fitted to measured formation enthalpies.", "A label such as K1 counts that element's sites, in the structure's order.", "The formation energy is relative to bcc K, Cr's fitted energy and solid Br₂.", "Its gap is called direct or indirect in the zone of the magnetic cell, which is twice as large as the crystal's primitive cell and folds its bands.", "In our tests on five chlorides and bromides, the gap in r²SCAN with a U was up to 1.5 eV too narrow.", "r²SCAN+U+rVV10 can choose the wrong magnetic order, or give one to a crystal that really has none."], "caution": "Some of these results are doubtful; see the notes after them.", "structure": {"cell": {"a": 7.231, "c": 18.317}, "sites": [["K", "2a", 0, 0, 0.25], ["K", "4f", "1/3", "2/3", 0.0608], ["Cr", "4f", "1/3", "2/3", 0.6612], ["Br", "6h", 0.4748, 0.015, 0.25], ["Br", "12i", 0.1326, 0.3409, 0.5885]], "relaxed_in": "r²SCAN+U+rVV10 (U = 1 eV on Cr)", "before_relaxation": {"source": "a guess, made by putting other elements into another crystal's structure, and relaxing or resizing it with learned potentials", "space_group": "P6_3/m", "cell": {"a": 7.565, "c": 18.615}, "sites": [["K", "2a", 0, 0, 0.25], ["K", "4f", "1/3", "2/3", 0.0582], ["Cr", "4f", "1/3", "2/3", 0.6614], ["Br", "6h", 0.4705, 0.035, 0.25], ["Br", "12i", 0.1239, 0.3544, 0.59]]}}, "values": {"formation_energy_eV_per_atom": -1.424, "energy_above_hull_meV_per_atom": 0, "band_gap_eV": 2.14, "gap_is_direct": false, "least_direct_gap_eV": 2.16, "density_g_per_cm3": 3.77, "volume_Å3_per_atom": 29.62, "magnetic_order": "antiferromagnetic", "kind_of_order_is_decided_in_this_method": true, "net_moment_μB_per_formula_unit": 0.0, "dimensions_of_bonding": 3, "is_polar": false, "nearest_neighbours_Å": {"Cr–Br": 2.45, "K–Br": 3.38}, "neighbours": {"K1": "12 Br (3 at 3.38, 6 at 3.66 and 3 at 3.85 Å) [KBr₁₂ anticuboctahedron]", "K2": "12 Br (6 at 3.38 to 3.42 and 6 at 3.92 to 4.10 Å) and 1 Cr at 4.07 Å [KBr₁₂ cuboctahedron]", "Cr": "6 Br (3 at 2.45 and 3 at 2.58 Å) [CrBr₆ octahedron, angles 85 to 93°]", "Br1": "2 Cr at 2.58 Å (78° apart) and 4 K (1 at 3.38, 1 at 3.85 and 2 at 4.10 Å)", "Br2": "1 Cr at 2.45 Å and 4 K at 3.38 to 3.92 Å"}, "shortest_distances_of_other_pairs_Å": {"Cr–Cr": 3.25}, "lowest_mixture_of_other_formulas": [{"formula": "CrBr3", "space_group": "R-3", "share_of_atoms": 0.571, "formation_energy_eV_per_atom": -0.996, "structure_is_from": "the Materials Project"}, {"formula": "KBr", "space_group": "Fm-3m", "share_of_atoms": 0.429, "formation_energy_eV_per_atom": -1.979, "structure_is_from": "the Materials Project"}], "energy_above_that_mixture_meV_per_atom": -7}, "notes_on_the_results": {"notes": ["Through its 6 Br, Cr shares a face with 1 Cr. That count leaves out K.", "Another structure of this formula, one built by analogy with a form of Cs₃Cr₂Br₉, in space group P6_3/mmc, lies 2 meV per atom above the crystal, which counts as a tie, and has nearly the same volume.", "In its magnetic order, a distortion shifts atoms by up to 0.01 Å, which is averaged out in the structure that is given.", "Occupations of the d shells' natural orbitals, out of 1 for each spin, with U = 1 eV on Cr: Cr, majority 0.99 × 3, 0.43, 0.42 and minority 0.26 × 2, 0.08 × 3."]}, "run_times": {"relaxation_and_ground_state": ["The learned potential PET-OMat, first guess at the structure, which DFT may not use (28 atoms): 9 s on 4 vCPUs (AMD EPYC).", "r²SCAN+U+rVV10 single point, 15 runs (spin-polarised): from 11 s (28 atoms, 18 k-points, light settings) to 96 s (56 atoms, 36 k-points) on 16 vCPUs (Intel Xeon), summing to 7.9 min.", "r²SCAN+U+rVV10 single point (28 atoms, 18 k-points, light settings): 23 s on 4 vCPUs (Intel Xeon).", "r²SCAN+U+rVV10 relaxation, 2 runs (spin-polarised): 24 s (56 atoms, 6 k-points, 3 steps) and 34 s (28 atoms, 18 k-points, 6 steps) on 16 vCPUs (Intel Xeon).", "r²SCAN+U+rVV10 single point with band energies, 2 runs (56 atoms, 36 k-points, spin-polarised): 2.2 min (bands at 33 k-points) and 2.3 min (bands at 21 k-points) on 16 vCPUs (Intel Xeon).", "Together these used 3.6 vCPU-hours."]}}